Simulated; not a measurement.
{"formula": "Ag3PO4", "space_group": "P-43n", "property": "an insulator's band gap by Slater's half-occupation idea, a semilocal stand-in for GW", "method": {"name": "the DFT-1/2 method, starting from the crystal as relaxed in r²SCAN", "program": "VASP 6.6.1; Quantum ESPRESSO 7.5 for the free atoms' tabulated potentials", "run_in": "PBEsol-1/2", "in_general": "Ferreira, Marques and Teles's method (2008) adds to PBEsol the change in an atom's potential on losing half an electron, cut off to give the widest gap. It is self-consistent, without spin–orbit coupling. Quantum ESPRESSO's atomic code gives that change in the potential, and VASP the levels. Our own scripts trim the change, add it to the PAW data, choose the shells and radii, and find the band edges.", "caveats": ["Its base functional and its rule for d shells were kept here partly because the alternatives overshot measured gaps further, and this crystal may have been among those compared."]}, "notes": ["In plain PBEsol, the valence top's projection on the atoms' orbitals is 50% Ag d and 50% O p. Half an electron was taken from each of Ag 4d and O 2p."], "structure": {"cell": {"a": 6.019}, "sites": [["Ag", "6c", 0.25, 0.5, 0], ["P", "2a", 0, 0, 0], ["O", "8e", 0.1488, 0.1488, 0.1488]], "relaxed_in": "r²SCAN", "starting_structure": "a measured one from the Crystallography Open Database"}, "values": {"band_gap_in_PBEsol-1/2_in_eV": 2.21, "excess_of_the_least_direct_gap_over_the_band_gap_in_PBEsol-1/2_in_eV": 0.1}, "notes_on_the_results": {"notes": ["Band gap in PBEsol-1/2, by VASP, on the structure that r²SCAN gave: 2.21 eV, indirect, from M to Γ. The least direct gap is 2.31 eV, at Γ.", "The radii were scanned on a coarser k-mesh, where plain PBEsol gives a gap of 0.09 eV. Each shell was scanned with the other kept shells corrected. With Ag 4d's potential cut off at 1.06, 1.24 and 1.45 Å, the gap is 2.09, 2.21 and 2.08 eV, against 0.94 without it, so 1.23 Å was taken, at the peak of a curve through those. With O 2p's potential cut off at 1.20, 1.41 and 1.65 Å, the gap is 2.08, 2.21 and 2.08 eV, against 0.68 without it, so 1.41 Å was taken.", "With the correction, the projection is 59% Ag d and 41% O p at the valence top, and 44% Ag s, 33% O s and 15% Ag d at the conduction bottom. Only 39% of the bottom projects on the atoms' orbitals, so much of it lies outside their spheres, which those shares don't show.", "Band gap in r²SCAN itself, by our DFT code in the ground state: 0.59 eV, indirect, from M to Γ."]}, "run_times": {"this_calculation": ["VASP, PBEsol-1/2 ground state and band-edge search, with the coarser runs that choose the correction (16 atoms, 5×5×5 k-mesh): 12 min on 16 vCPUs (AMD EPYC)."]}}